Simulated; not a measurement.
{"formula": "IrIn3", "space_group": "P4_2/mnm", "property": "surface energy and work function", "of": {"face": "(1 0 0)", "terminations": ["2 In, with IrIn2 at 1.07 Å beneath it as cut", "IrIn2, with IrIn2 at 1.37 Å beneath it as cut"]}, "method": {"name": "r²SCAN on a slab", "program": "dft", "known_error": "In our r²SCAN tests, work functions were 0.2 eV too low on average and up to 0.7 (37 faces of 16 crystals), and five elements' mean surface energies within 21% of measurement; compounds' are untested."}, "notes": ["The surface stress is rough: in our test on one face of a metal, it went from 0.8 to 1.9 N/m with the mesh and the thickness.", "The cut breaks 19.6 In–In (2.98 to 3.27 Å), 11.7 Ir–In (2.65 to 2.79 Å) and 2.0 Ir–Ir (3.14 Å) bonds per nm², for the two new faces together.", "The slab's two sides differ, so its energy and stress are their means, and any pair of numbers is in the order of the terminations.", "The slab is bare and stoichiometric. A learned potential (PET-OMat) chose its cut and starting positions, from which r²SCAN relaxed it, with its middle held. A reconstruction may have been missed, and no other thickness was tried.", "The values leave out spin–orbit coupling."], "structure": {"cell": {"a": 7.039, "c": 7.262}, "sites": [["Ir", "4f", 0.158, 0.158, 0], ["In", "4c", 0, 0.5, 0], ["In", "8j", 0.3501, 0.3501, 0.2572]], "relaxed_in": "r²SCAN", "starting_structure": "a calculated one from the Materials Project", "slab": {"atoms": 32, "thickness_A": 14.1, "surface_cell": {"a": 7.04, "b": 7.26, "gamma": 90.0}}}, "values": {"mean_surface_energy_J_per_m2": 0.88, "work_function_eV": [4.32, 3.94], "mean_tensile_surface_stress_averaged_over_directions_N_per_m": 1.7, "outer_atoms_move_out_from_slab_middle_A": [{"In": {"least": 0.23, "greatest": 0.48}}, {"Ir": -0.14, "In": -0.03}]}, "ground_state": {"method": "r²SCAN", "program": "dft", "energy_above_hull_meV_per_atom": 0, "magnetic_order": "none"}, "notes_on_the_results": {"notes": ["Another cut of this face gives 0.85 J/m²."]}, "run_times": {"this_property": ["The learned potential PET-OMat, first guess at the structure, which DFT may not use (16 atoms): 14 s on 4 vCPUs (AMD EPYC).", "The learned potential PET-OMat, screening and relaxations of candidate slabs, 3 runs (at most 112 atoms): from 57 s (1 face) to 5.3 min (13 faces) on 16 vCPUs (AMD EPYC), summing to 7.7 min.", "r²SCAN relaxation in a fixed cell, 5 runs (cell with vacuum): from 48 s (32 atoms, 36 k-points, 7 steps) to 3.1 min (48 atoms, 16 k-points, 10 steps) on 16 vCPUs (AMD EPYC), summing to 9.8 min.", "r²SCAN single point, 9 runs: from 22 s (16 atoms, 576 k-points) to 2.1 min (64 atoms, 32 k-points, cell with vacuum) on 16 vCPUs (AMD EPYC), summing to 11 min.", "Together these used 7.6 vCPU-hours.", "These runs were for 5 cuts of its faces together."]}}